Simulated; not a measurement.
{"formula": "Tl5Se2Br", "space_group": "I4/mcm", "property": "lattice thermal conductivity", "of": {"temperature_K": 600}, "method": {"name": "the phonons' Boltzmann equation by relaxation times, with three-phonon and isotope scattering, and wave-like tunnelling between branches, on forces from r²SCAN+rVV10", "program": "The DFT code and phono3py 4.13, with our own scripts for the force constants", "known_error": "In our tests near 300 K, some in PBEsol, crystals that were too anharmonic for this method or had imaginary modes came out at 0.3 to 4 times the measured value."}, "notes": ["The crystal is taken as perfectly ordered, and any mixing of its elements on one kind of site, as in a solid solution, would usually lower the conductivity, and greatly if their masses differ widely.", "An element's sites are numbered in the order in which the structure lists them.", "Wavevectors q are in the reciprocal axes of the conventional cell.", "The vibrations are calculated without spin–orbit coupling, which can shift them with such heavy atoms.", "The remaining notes are on the crystal's structure and ground state.", "The ground state's two gaps alone don't show whether spin–orbit coupling has inverted the bands.", "With spin–orbit coupling a gap in r²SCAN+rVV10 is usually too narrow, unless the bands are inverted, so it needn't be nearer the real one than the gap without."], "caution": "Some of these results are doubtful; see the notes after them.", "structure": {"cell": {"a": 8.618, "c": 12.935}, "sites": [["Tl", "4c", 0, 0, 0], ["Tl", "16l", 0.1472, 0.6472, 0.1461], ["Se", "8h", 0.3421, 0.8421, 0], ["Br", "4a", 0, 0, 0.25]], "relaxed_in": "r²SCAN+rVV10", "starting_structure": "a calculated one from the Materials Project"}, "values": {"conductivity_W_per_m_K": null}, "ground_state": {"method": "r²SCAN+rVV10", "program": "dft", "energy_above_hull_meV_per_atom": 0, "magnetic_order": "none"}, "notes_on_the_results": {"notes": ["The conductivity isn't settled, since the fitted force constants give imaginary phonons, among them one of 6i cm⁻¹ at the zone-boundary point q = (0, 0, 1) (in the Brillouin zone of I4/mcm), moving the atoms mostly along c, with 75% of its kinetic energy on Tl (60% on Tl1 and 14% on Tl2) and 25% on Br, which may be the fit's error or a real instability.", "With the imaginary modes simply left out, phono3py gives 0.29 W/(m K) at 600 K, as a mean over directions, with principal values from 0.28 to 0.31. That is by relaxation times and tunnelling, and without four-phonon scattering. It may be far off, and counts as no value. In our test in DFT, five real crystals with modes of up to 110i cm⁻¹ came out at 0.3 to 1.9 times their measured conductivities.", "Its harmonic spectrum, by frozen waves, leaves it unsettled whether any mode is imaginary. The lowest came out at 5i cm⁻¹ at the zone-boundary point q = (0, 0, 1).", "The remaining notes are on the crystal's structure and ground state.", "In r²SCAN+rVV10, a gap as narrow as this crystal's is often half the real one, or less."]}, "run_times": {"this_property": ["Drawing of randomly displaced supercells: 1 s on 4 vCPUs (AMD EPYC).", "r²SCAN+rVV10 single point, 72 runs: from 21 s (48 atoms, 12 k-points) to 2.1 min (80 atoms, 24 k-points) on 16 vCPUs, summing to 56 min.", "r²SCAN DFPT permittivity and Born charges with their ground state (16 atoms, 75 k-points, further k-points of its own for the field's response): 67 s on 16 vCPUs (AMD EPYC).", "phono3py, harmonic phonons, after a fit of force constants to given forces (16 atoms, 490 q-points): 40 s on 16 vCPUs (AMD EPYC).", "phono3py, phonon Boltzmann transport by relaxation times with three-phonon scattering, after a fit of force constants to given forces (16 atoms, 490 q-points): 2.1 min on 16 vCPUs (AMD EPYC).", "Together these used 16 vCPU-hours."]}}